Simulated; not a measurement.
{"formula": "Mn4Ga2CN", "space_group": "P-3m1", "property": "relaxed structure and formation energy", "method": {"name": "r²SCAN", "program": "dft", "known_error": "On magnetic metals in our tests, it missed measured formation enthalpies by 0.08 eV per atom and volumes by 2% on average. Its competing phases and elements may have used any of our builds. Put on one zero, their energies agreed within 0.13 meV per atom in nine of ten, but about one magnetic run in fifty ended in another state."}, "notes": ["A learned potential took the relaxation's first steps, and DFT finished it. No distortion of lower symmetry was looked for, except any that an order of spins or orbitals brings, so the crystal may be unstable against one.", "The hull is built from a list of measured and predicted phases of these elements, in the same method. Most of those were relaxed by a learned potential and then loosely by DFT, which in a few left the potential's cell as it was.", "In our tests the cohesive energies of 22 transition metals missed by 0.4 eV per atom on average, and a compound carries its elements' errors in proportion.", "The states at the Fermi level are averaged over about 0.1 eV.", "A label such as Mn1 counts that element's sites, in the structure's order.", "Our list of phases has no other structure of this formula, so none was compared.", "r²SCAN can give a metal moments that are too large, or that the real one lacks, and can choose the wrong order.", "r²SCAN's large moments on Mn made several metals' volumes over 5% too large in our tests."], "structure": {"cell": {"a": 2.954, "c": 12.454}, "sites": [["Mn", "2d", "1/3", "2/3", 0.0839], ["Mn", "2d", "1/3", "2/3", 0.4125], ["Ga", "2d", "1/3", "2/3", 0.7523], ["C", "1a", 0, 0, 0], ["N", "1b", 0, 0, 0.5]], "relaxed_in": "r²SCAN", "before_relaxation": {"source": "a calculated one from the Open Quantum Materials Database", "space_group": "P-3m1", "cell": {"a": 2.858, "c": 12.378}, "sites": [["Mn", "2d", "1/3", "2/3", 0.086], ["Mn", "2d", "1/3", "2/3", 0.4138], ["Ga", "2d", "1/3", "2/3", 0.75], ["C", "1a", 0, 0, 0], ["N", "1b", 0, 0, 0.5]]}}, "values": {"formation_energy_eV_per_atom": -0.28, "energy_above_hull_meV_per_atom": 41, "cohesive_energy_eV_per_atom": 4.15, "band_gap_eV": 0.0, "states_at_fermi_level_per_eV_per_atom": 0.25, "unenhanced_sommerfeld_coefficient_mJ_per_K2_per_mol_of_atoms": 0.58, "density_g_per_cm3": 6.8, "volume_Å3_per_atom": 11.76, "magnetic_order": "antiferromagnetic", "kind_of_order_is_decided_in_this_method": true, "net_moment_μB_per_formula_unit": 0.0, "dimensions_of_bonding": 3, "is_polar": false, "nearest_neighbours_Å": {"Mn–C": 2.0, "Mn–N": 2.02, "Mn–Ga": 2.66}, "neighbours": {"Mn1": "3 C at 2.00 Å, 3 Ga at 2.66 Å and 9 Mn (3 at 2.70 and 6 at 2.95 Å)", "Mn2": "3 N at 2.02 Å, 3 Ga at 2.67 Å and 9 Mn (3 at 2.77 and 6 at 2.95 Å)", "Ga": "6 Mn (3 at 2.66 and 3 at 2.67 Å) and 6 Ga at 2.95 Å [anticuboctahedron]", "C": "6 Mn at 2.00 Å [CMn₆ octahedron, angles 85 to 95°]", "N": "6 Mn at 2.02 Å [NMn₆ octahedron, angles 86 to 94°]"}, "lowest_mixture_of_other_formulas": [{"formula": "Mn6Ga2CN", "space_group": "Fm-3m", "share_of_atoms": 0.75, "formation_energy_eV_per_atom": -0.31, "structure_is_from": "Alexandria"}, {"formula": "MnGa", "space_group": "P4/mmm", "share_of_atoms": 0.1, "formation_energy_eV_per_atom": -0.236, "structure_is_from": "the Materials Project"}, {"formula": "GaN", "space_group": "P6_3mc", "share_of_atoms": 0.1, "formation_energy_eV_per_atom": -0.653, "structure_is_from": "the Materials Project"}, {"formula": "C", "share_of_atoms": 0.05}], "energy_above_that_mixture_meV_per_atom": 41}, "notes_on_the_results": {"notes": ["Through its 3 C, Mn1 shares edges with 3 Mn, and corners with 9 Mn (Mn–C–Mn 95 to 180°). Through its 3 N, Mn2 shares edges with 3 Mn, and corners with 9 Mn (Mn–N–Mn 94 to 180°). That count leaves out Ga.", "The formation energy is relative to antiferromagnetic δ-Mn (lower in r²SCAN than its usual form), α-Ga, graphite and N₂ molecules.", "Its electrons could fill whole bands, but these overlap the next by at least 1.39 eV."]}, "run_times": {"relaxation_and_ground_state": ["The learned potential PET-OMat, first guess at the structure, which DFT may not use (8 atoms): 7 s on 4 vCPUs (AMD EPYC).", "r²SCAN single point, 16 runs (8 atoms): from 8 s (576 k-points, light settings) to 40 s (576 k-points, spin-polarised, light settings) on 4 vCPUs (AMD EPYC), summing to 4.4 min.", "r²SCAN single point, 15 runs (spin-polarised): from 5 s (16 atoms, 392 k-points, light settings) to 17 s (16 atoms, 384 k-points, light settings) on 16 vCPUs (AMD EPYC), summing to 3.1 min.", "r²SCAN relaxation, 8 runs (spin-polarised): from 6 s (8 atoms, 441 k-points, 7 steps) to 29 s (16 atoms, 240 k-points, 7 steps) on 16 vCPUs (AMD EPYC), summing to 2.2 min.", "r²SCAN single point with band energies (16 atoms, 578 k-points, bands at 122 k-points, spin-polarised): 20 s on 16 vCPUs (AMD EPYC).", "Together these used 1.8 vCPU-hours."]}}